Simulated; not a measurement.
{"formula": "Ti5O9", "space_group": "P1", "property": "spontaneous polarisation and its reversal", "method": {"name": "r²SCAN+U (U = 1.4 eV on Ti), with a search for a non-polar structure from which the Berry phase could be followed, at 0 K", "program": "The DFT code, with our own scripts for that search", "known_error": "The error of these figures isn't known, since our tests against measurement counted no such run."}, "notes": ["The remaining notes are on the crystal's structure and ground state.", "A real form can lie above another if it is made at high pressure or temperature. DFT can also misrank two forms, as r²SCAN puts rutile above anatase, and hcp Co above bcc.", "r²SCAN+U can choose the wrong magnetic order, or give one to a crystal that really has none.", "A U can give moments to a compound with one d electron that really has none, as it does the metal SrVO₃, and VO₂, whose ions really pair."], "caution": "Some of these results are doubtful; see the notes after them.", "values": {"spontaneous_polarisation_μC_per_cm2": null, "switching_barrier_upper_bound_meV_per_atom": null, "polar_well_depth_upper_bound_meV_per_atom": null, "ideal_switching_field_upper_bound_MV_per_cm": null, "reference_energy_above_the_crystal_meV_per_atom": null, "reference_structure": {"space_group": "P-1", "cell": {"a": 5.637, "b": 7.122, "c": 8.49, "alpha": 69.95, "beta": 75.2, "gamma": 71.5}, "sites": [["Ti", "1a", 0, 0, 0], ["Ti", "1c", 0, 0.5, 0], ["Ti", "2i", 0.269, 0.1768, 0.5776], ["Ti", "2i", 0.2775, 0.6748, 0.5829], ["Ti", "2i", 0.3469, 0.1474, 0.2033], ["Ti", "2i", 0.3542, 0.648, 0.2084], ["O", "2i", 0.0062, 0.6984, 0.7608], ["O", "2i", 0.0672, 0.6974, 0.4147], ["O", "2i", 0.0917, 0.6947, 0.0839], ["O", "2i", 0.2703, 0.9555, 0.1391], ["O", "2i", 0.2908, 0.9893, 0.7905], ["O", "2i", 0.3104, 0.9772, 0.4563], ["O", "2i", 0.3792, 0.3469, 0.9819], ["O", "2i", 0.4053, 0.3487, 0.3248], ["O", "2i", 0.4231, 0.3618, 0.6323]]}}, "structure": {"cell": {"a": 5.627, "b": 7.11, "c": 8.55, "alpha": 69.9, "beta": 74.65, "gamma": 71.39}, "sites": [["Ti", "1a", 0, 0, 0], ["Ti", "1a", 0.0164, 0.4991, 0.0012], ["Ti", "1a", 0.0895, 0.4674, 0.626], ["Ti", "1a", 0.0865, 0.9707, 0.6312], ["Ti", "1a", 0.3768, 0.1688, 0.2169], ["Ti", "1a", 0.3859, 0.6708, 0.2201], ["Ti", "1a", 0.4479, 0.1468, 0.8485], ["Ti", "1a", 0.4659, 0.6421, 0.8515], ["Ti", "1a", 0.731, 0.3192, 0.4185], ["Ti", "1a", 0.7306, 0.8216, 0.4279], ["O", "1a", 0.014, 0.31, 0.2325], ["O", "1a", 0.111, 0.6671, 0.4088], ["O", "1a", 0.1454, 0.6933, 0.0625], ["O", "1a", 0.1468, 0.6736, 0.7442], ["O", "1a", 0.3174, 0.9668, 0.1046], ["O", "1a", 0.3182, 0.9485, 0.79], ["O", "1a", 0.3537, 0.9715, 0.4517], ["O", "1a", 0.421, 0.3573, 0.9633], ["O", "1a", 0.4428, 0.3362, 0.6179], ["O", "1a", 0.482, 0.3661, 0.2887], ["O", "1a", 0.6436, 0.6262, 0.3433], ["O", "1a", 0.6473, 0.6306, 0.0061], ["O", "1a", 0.7201, 0.6275, 0.6697], ["O", "1a", 0.7516, 0.0158, 0.1843], ["O", "1a", 0.816, 0.0149, 0.8467], ["O", "1a", 0.8204, 0.0201, 0.509], ["O", "1a", 0.9863, 0.2836, 0.5643], ["O", "1a", 1.0444, 0.2927, 0.8801]], "relaxed_in": "r²SCAN+U (U = 1.4 eV on Ti)", "starting_structure": "a measured one from the Crystallography Open Database"}, "ground_state": {"method": "r²SCAN+U", "program": "dft", "energy_above_hull_meV_per_atom": 9, "magnetic_order": "ferromagnetic", "kind_of_order_is_decided_in_this_method": false}, "notes_on_the_results": {"notes": ["No polarisation or barrier is given. The reference is a non-polar structure halfway to the reversed crystal, but its moments aren't the crystal's. Routes that move the atoms far, as a large turn of a group does, or that shear the cell much, as sliding layers do, aren't tried.", "Relaxed with its symmetry held, the reference came out 8.6 meV per atom below the crystal. It is given with its own axes, origin and order of sites.", "With a U this crystal's electrons have several states, which weren't searched again in the reference. That could therefore lie lower, so its energy, the well's depth and the field aren't given as values.", "The reference lies below the crystal, so the crystal is at best metastable.", "The remaining notes are on the crystal's structure and ground state.", "Started from a learned potential's guess instead, DFT relaxes the crystal into another form, with space group P1 and 10.71 Å³ per atom, which is 9 meV per atom lower.", "The crystal lies 9 meV per atom above another structure of this formula, in space group P-1.", "The magnetic order is undecided, since the lowest states are too close to rank with confidence.", "The magnetic order is in doubt, since the runs that ranked the orders may have filled the orbitals differently."]}, "run_times": {"this_property": ["The learned potential PET-OMat, screening of polarisation-switching paths (28 atoms, 2 paths): 22 s on 4 vCPUs (AMD EPYC).", "r²SCAN+U relaxation, with its SCF unconverged, 2 runs (28 atoms, 60 k-points, spin-polarised): 8.8 min (5 steps) and 27 min (21 steps) on 16 vCPUs (AMD EPYC).", "r²SCAN+U relaxation (28 atoms, 60 k-points, spin-polarised, 37 steps): 56 min on 32 vCPUs (AMD EPYC).", "r²SCAN+U relaxation, 5 runs (28 atoms, spin-polarised): from 4.6 min (60 k-points, 6 steps) to 75 min (80 k-points, 28 steps) on 16 vCPUs, summing to 1.7 h.", "r²SCAN+U relaxation, unconverged (28 atoms, 60 k-points, spin-polarised, 40 steps): 53 min on 32 vCPUs (AMD EPYC).", "r²SCAN+U single point with band energies, 3 runs (28 atoms, 140 k-points, spin-polarised): from 2.5 min (bands at 15 k-points) to 5.0 min (bands at 229 k-points) on 16 vCPUs (Intel Xeon), summing to 11 min.", "Together these used 98 vCPU-hours."]}}